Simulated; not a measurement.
{"formula": "C12H6KN4O2S", "space_group": "P2_1/m", "property": "one free layer's structure and bands, and the energy to peel it off the crystal", "method": {"name": "r²SCAN+rVV10, with HSE06 for the gap that is marked so", "program": "dft", "known_error": "Layers with moments or a Hubbard U are all but untested against measurement, and in our tests of r²SCAN+rVV10 on others its exfoliation energies lay within the wide scatter of measurements for three crystals and 35% under the one measurement for a fourth, the gaps of 11 monolayers were on average a fifth narrower than tunnelling spectra give on a substrate (which itself narrows them), and the ionisation energies of three dichalcogenides were within 0.15 eV of the usual values on a substrate, so that with the narrow gaps their affinities came out 0.4 to 0.6 eV too large, while wide-gap BN's ionisation energy was 1.5 eV too small. Those tests were all without HSE06."}, "notes": ["Energies are for each Å² that the layer has in the crystal.", "Here k is in the reciprocal vectors of the layer's cell.", "The layer's values leave out spin–orbit coupling.", "The free layer keeps the order of spins that it has within the crystal, and no other was tried.", "The shortest contact between the crystal's layers is H–H.", "The layer was relaxed with about 14 Å of vacuum between its images, keeping its symmetry, and wasn't tested for distortions or unstable vibrations. Its cell is converged to about 0.3% by its stress, with any steps made between relaxations in fixed cells.", "The space group and the ground state are the bulk crystal's, as are the sizes of the errors in the later notes, though their warnings about the method hold for the layer too.", "The remaining notes are on the crystal's structure and ground state.", "r²SCAN+rVV10 can choose the wrong magnetic order, or give one to a crystal that really has none."], "caution": "Some of these results are doubtful; see the notes after them.", "values": {"exfoliation_energy_meV_per_Å2": null, "exfoliation_energy_without_relaxing_the_layer_meV_per_Å2": 16.3, "layer_band_gap_eV": null, "layer_spacing_in_the_crystal_Å": 7.84, "shortest_contact_between_layers_Å": 2.17}, "structure": {"free_layer": {"layer_group_in_its_standard_setting": "p2_1/m11", "cell": {"a": 6.644, "b": 10.315, "gamma": 90.0}, "columns": ["element", "x", "y", "height_Å"], "atoms": [["K", 0.75, 0.892, -0.506], ["K", 0.25, 0.108, 0.506], ["C", 0.25, 0.3496, -3.779], ["C", 0.25, 0.4805, -3.516], ["C", 0.75, 0.4592, -2.893], ["C", 0.25, 0.2633, -2.701], ["C", 0.75, 0.5884, -2.471], ["C", 0.25, 0.5225, -2.183], ["C", 0.75, 0.3628, -1.942], ["C", 0.25, 0.657, -1.843], ["C", 0.25, 0.4283, -1.155], ["C", 0.75, 0.3976, -0.586], ["C", 0.25, 0.697, -0.459], ["C", 0.75, 0.5313, -0.251], ["C", 0.25, 0.4687, 0.251], ["C", 0.75, 0.303, 0.459], ["C", 0.25, 0.6024, 0.586], ["C", 0.75, 0.5717, 1.155], ["C", 0.75, 0.343, 1.843], ["C", 0.25, 0.6372, 1.942], ["C", 0.75, 0.4775, 2.183], ["C", 0.25, 0.4116, 2.471], ["C", 0.75, 0.7367, 2.701], ["C", 0.25, 0.5408, 2.893], ["C", 0.75, 0.5195, 3.516], ["C", 0.75, 0.6504, 3.779], ["O", 0.0679, 0.9613, -2.026], ["O", 0.4321, 0.9613, -2.026], ["O", 0.5679, 0.0387, 2.026], ["O", 0.9321, 0.0387, 2.026], ["N", 0.25, 0.7535, -2.727], ["N", 0.25, 0.3009, -1.429], ["N", 0.75, 0.6242, -1.195], ["N", 0.25, 0.8255, -0.293], ["N", 0.75, 0.1745, 0.293], ["N", 0.25, 0.3758, 1.195], ["N", 0.75, 0.6991, 1.429], ["N", 0.75, 0.2465, 2.727], ["H", 0.25, 0.3127, -4.793], ["H", 0.25, 0.5526, -4.304], ["H", 0.75, 0.4366, -3.95], ["H", 0.75, 0.6666, -3.2], ["H", 0.25, 0.1595, -2.869], ["H", 0.75, 0.2609, -2.208], ["H", 0.25, 0.7391, 2.208], ["H", 0.75, 0.8405, 2.869], ["H", 0.25, 0.3334, 3.2], ["H", 0.25, 0.5634, 3.95], ["H", 0.75, 0.4474, 4.304], ["H", 0.75, 0.6873, 4.793], ["S", 0.25, 0.8857, -1.826], ["S", 0.75, 0.1143, 1.826]], "relaxed_in": "r²SCAN+rVV10"}, "bulk_crystal": {"cell": {"a": 9.536, "b": 6.463, "c": 9.754, "beta": 108.87}, "sites": [["K", "2e", 0.1414, 0.25, 0.1311], ["C", "2e", 0.2419, 0.25, 0.53], ["C", "2e", 0.3177, 0.25, 0.6791], ["C", "2e", 0.458, 0.25, 0.4734], ["C", "2e", 0.4701, 0.25, 0.7252], ["C", "2e", 0.5114, 0.25, 0.1214], ["C", "2e", 0.5313, 0.25, 0.3625], ["C", "2e", 0.5439, 0.25, 0.6221], ["C", "2e", 0.6648, 0.25, 0.1506], ["C", "2e", 0.688, 0.25, 0.4029], ["C", "2e", 0.7018, 0.25, 0.6625], ["C", "2e", 0.7538, 0.25, 0.2936], ["C", "2e", 0.7738, 0.25, 0.5532], ["O", "4f", 0.0421, 0.0634, 0.8456], ["N", "2e", 0.309, 0.25, 0.4298], ["N", "2e", 0.4461, 0.25, 0.2229], ["N", "2e", 0.7954, 0.25, 0.7985], ["N", "2e", 0.9214, 0.25, 0.6052], ["H", "2e", 0.1217, 0.25, 0.492], ["H", "2e", 0.2558, 0.25, 0.7546], ["H", "2e", 0.4367, 0.25, 0.0101], ["H", "2e", 0.5358, 0.25, 0.8387], ["H", "2e", 0.7127, 0.25, 0.0638], ["H", "2e", 0.8734, 0.25, 0.3229], ["S", "2e", 0.9616, 0.25, 0.7813]], "relaxed_in": "r²SCAN+rVV10", "starting_structure": "a measured one from the Crystallography Open Database"}}, "ground_state": {"method": "r²SCAN+rVV10", "program": "dft", "energy_above_hull_meV_per_atom": 251, "magnetic_order": "ferromagnetic", "kind_of_order_is_decided_in_this_method": false}, "notes_on_the_results": {"notes": ["As the free layer relaxes it breaks or forms bonds (K–N goes from 3.81 to 3.02 Å), so it's no longer the crystal's layer. So the relaxed layer's figures are unreliable, and none is given as a value. Its structure is given as its runs left it.", "The layer changes its shape when it's freed, with atoms moving by up to 0.8 Å.", "The edges of the layer's gap belong to opposite spins.", "Where the edges lie is less sure than the gap, since other valleys may come close.", "In HSE06, by the DFT code, at the same positions and without spin–orbit coupling, the layer's gap is 1.13 eV. The crystal's gap in HSE06 is 0.99 eV.", "The remaining notes are on the crystal's structure and ground state.", "The magnetic order is undecided, since a rougher run with opposed spins, which are slight within the atomic spheres, ended near or below parallel spins and wasn't followed up.", "In r²SCAN+rVV10, a gap as narrow as this crystal's is often half the real one, or less."]}, "run_times": {"this_property": ["r²SCAN+rVV10 single point, 8 runs (52 atoms, spin-polarised): from 26 s to 43 s (both of those: 75 k-points) on 16 vCPUs (AMD EPYC), summing to 4.1 min.", "r²SCAN+rVV10 relaxation in a fixed cell, 11 runs (52 atoms, spin-polarised): from 44 s (15 k-points, cell with vacuum, 7 steps) to 90 s (15 k-points, cell with vacuum, 12 steps) on 16 vCPUs (AMD EPYC), summing to 11 min.", "r²SCAN+rVV10 single point with band energies, 2 runs (52 atoms, 15 k-points, spin-polarised, cell with vacuum): 94 s (bands at 43 k-points) and 2.7 min (bands at 94 k-points) on 16 vCPUs (AMD EPYC).", "HSE06 single point with band energies (52 atoms, 4 k-points, bands at 6 k-points, spin-polarised, cell with vacuum): 1.9 min on 32 vCPUs (AMD EPYC).", "HSE06 single point (52 atoms, 18 k-points, spin-polarised): 46 s on 32 vCPUs (AMD EPYC).", "Together these used 6.7 vCPU-hours."]}}